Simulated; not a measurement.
{"formula": "MgZn2Mn3O8", "space_group": "P1", "property": "Bader charges", "method": {"name": "r²SCAN+U (U = 1.7 eV on Mn), with Bader's analysis of the density", "program": "our DFT code", "known_error": "In our tests on over 100 crystals, our DFT code's and VASP's mean charges of an element differed by 0.01 e in the median, and by about 0.3 e at most, in perchlorates, where our DFT code's match a calculation with all the electrons."}, "notes": ["Sites are numbered by element in the order of the structure's list, and are given only where an element's atoms differ by 0.05 e or more.", "A Bader charge is not an oxidation state: in a salt it's usually smaller, and in an alloy it also counts how the atoms share the space.", "Our own script averages the atoms' charges, and gives any maximum of the density on a bond between two like atoms of a non-metal or metalloid to those atoms.", "The remaining notes are on the crystal's structure and ground state.", "In our tests on oxides, the gap in r²SCAN with a U missed measured ones by 0.5 eV on average, and was about as often too wide as too narrow.", "r²SCAN+U can choose the wrong magnetic order, or give one to a crystal that really has none."], "caution": "The crystal's structure or ground state is in some doubt; see the notes after the results.", "structure": {"cell": {"a": 5.072, "b": 5.503, "c": 5.897, "alpha": 63.13, "beta": 86.19, "gamma": 82.53}, "sites": [["Mg", "1a", 0, 0, 0], ["Zn", "1a", 0.4717, 0.2199, 0.6491], ["Zn", "1a", 0.5259, 0.7994, 0.3534], ["Mn", "1a", -0.0033, 0.7381, 0.718], ["Mn", "1a", 0.0041, 0.2722, 0.2707], ["Mn", "1a", 0.503, 0.5066, 0.0112], ["O", "1a", 0.133, 0.1105, 0.6086], ["O", "1a", 0.1679, 0.6066, 0.1221], ["O", "1a", 0.3014, 0.1216, 0.1416], ["O", "1a", 0.3533, 0.5757, 0.682], ["O", "1a", 0.6642, 0.4407, 0.3306], ["O", "1a", 0.7008, 0.8926, 0.8517], ["O", "1a", 0.8544, 0.3875, 0.9319], ["O", "1a", 0.861, 0.9374, 0.3553]], "relaxed_in": "r²SCAN+U (U = 1.7 eV on Mn)", "starting_structure": "a calculated one from the Materials Project"}, "values": {"mean_charges_e": {"Mg": 1.75, "Zn": 1.33, "Mn": 1.87, "O": -1.25}, "charges_of_unlike_sites_e": {"Mn1": 1.8, "Mn2": 1.99, "Mn3": 1.83, "O1": -1.26, "O2": -1.26, "O3": -1.26, "O4": -1.23, "O5": -1.2, "O6": -1.3, "O7": -1.24, "O8": -1.28}, "mean_basin_volumes_Å3": {"Mg": 4.5, "Zn": 10.0, "Mn": 7.7, "O": 12.2}}, "ground_state": {"method": "r²SCAN+U", "program": "our DFT code", "energy_above_hull_meV_per_atom": 98, "magnetic_order": "antiferromagnetic"}, "notes_on_the_results": {"notes": ["The remaining notes are on the crystal's structure and ground state.", "Learned potentials relaxed some other structures of this formula and put them higher, and DFT didn't calculate them, so one may still be lower."]}, "run_times": {"this_property": ["Our DFT code, r²SCAN+U single point with Bader charges (28 atoms, 168 k-points, spin-polarised): 2.7 min on 16 vCPUs (AMD EPYC)."]}}